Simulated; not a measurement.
{"formula": "IrOCl3", "space_group": "P4_2/mnm", "property": "band gap", "method": {"name": "HSE06, without phonons or spin–orbit coupling", "program": "dft", "known_error": "We have no test on such magnets, and in our tests on 44 magnetic insulators of 3d metals HSE06 missed the measured gap by 0.7 eV on average."}, "notes": ["Whether the gap is direct is judged in the zone of the magnetic cell, which is twice as large as the crystal's primitive cell and folds its bands.", "In our tests on eight semiconductors of Ru or Ir, HSE06's gaps were 0.3 eV wider than measured on average, and r²SCAN's were the nearer in six.", "HSE06 with spin–orbit coupling isn't set up here for magnets.", "Spin–orbit coupling, which is left out, may change this gap.", "An atomic sphere holds only a third to three quarters of a 4d or 5d ion's spin.", "The remaining notes are on the crystal's structure and ground state.", "Without a U, r²SCAN+rVV10 can turn an insulating oxide or halide with moments into a metal.", "r²SCAN+rVV10 can give a metal moments that are too large, or that the real one lacks, and can choose the wrong order."], "caution": "Some of these results are doubtful; see the notes after them.", "structure": {"cell": {"a": 10.489, "c": 3.657}, "sites": [["Ir", "4f", 0.1205, 0.1205, 0], ["O", "4g", 0.3831, 0.6169, 0], ["Cl", "4g", 0.1096, 0.8904, 0], ["Cl", "8i", 0.1155, 0.3386, 0]], "relaxed_in": "r²SCAN+rVV10", "starting_structure": "a guess, made by putting other elements into another crystal's structure, and relaxing or resizing it with learned potentials"}, "values": {"band_gap_eV": 0.85, "gap_type": "indirect", "least_direct_gap_eV": 0.98, "band_gap_with_spin_orbit_eV": null, "sizes_of_the_largest_moments_within_atomic_spheres_μB": {"Ir": 0.58}}, "ground_state": {"method": "r²SCAN+rVV10", "program": "dft", "energy_above_hull_meV_per_atom": 19, "band_gap_eV": 0.0, "band_gap_with_spin_orbit_eV": 0.0, "magnetic_order": "antiferromagnetic", "kind_of_order_is_decided_in_this_method": false}, "notes_on_the_results": {"notes": ["HSE06's run for the gap ends with other moments than the ground state's: the moment on one Ir goes from 0.13 to 0.58 μB.", "The structure was relaxed as a metal's, since r²SCAN+rVV10 leaves it no gap.", "The remaining notes are on the crystal's structure and ground state.", "Learned potentials relaxed some other structures of this formula and put them higher, and DFT didn't calculate them, so one may still be lower.", "The magnetic order is undecided, since the lowest states are too close to rank with confidence.", "Spin–orbit coupling takes the ground state's density of states at the Fermi level from 0.49 to 0.80 per eV per atom. So large a change may come from a sharp peak, and is then unreliable.", "Spin–orbit coupling takes the ground state's largest spin moment from 0.27 to 0.04 μB."]}, "run_times": {"this_property": ["HSE06 single point with band energies, 6 runs (40 atoms, 16 k-points, spin-polarised): from 78 s (bands at 3 k-points) to 6.3 min (bands at 12 k-points) on 32 vCPUs, summing to 21 min.", "PBEsol+U single point, 2 runs (40 atoms, 4 k-points, spin-polarised): 9 to 10 s each on 4 vCPUs (AMD EPYC).", "PBEsol+U search for the lowest filling of the orbitals (40 atoms, 4 k-points, spin-polarised, light settings): 27 s on 4 vCPUs (AMD EPYC).", "Together these used 11 vCPU-hours."]}}